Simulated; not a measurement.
{"formula": "MnIn2SnO6", "space_group": "R3", "property": "surface energy and band edges", "of": {"face": "(1 0 -1 1)", "terminations": ["O, with Mn at 0.46 Å beneath it as cut", "O, with In at 0.34 Å beneath it as cut"]}, "method": {"name": "r²SCAN+U (U = 1.7 eV on Mn) on a slab", "program": "dft"}, "notes": ["The cut breaks 10.9 In–O (2.13 to 2.27 Å), 7.2 Mn–O (2.12 to 2.34 Å) and 3.6 Sn–O (2.12 Å) bonds per nm², for the two new faces together.", "The slab's two sides differ, so its energy and stress are their means, and any pair of numbers is in the order of the terminations.", "With a U, the d or f electrons at a face may have several states, and no other was sought.", "The slab is bare and stoichiometric. A learned potential (PET-OMat) chose its cut.", "The values leave out spin–orbit coupling.", "The remaining notes are on the crystal's structure and ground state.", "In our tests on oxides of divalent Mn or Ni, the gap in r²SCAN with a U was mostly too narrow, by up to 1.8 eV.", "r²SCAN+U can choose the wrong magnetic order, or give one to a crystal that really has none."], "caution": "Some of these results are doubtful; see the notes after them.", "structure": {"cell": {"a": 5.446, "c": 14.479}, "sites": [["Mn", "3a", 0, 0, 0], ["In", "3a", 0, 0, 0.2171], ["In", "3a", 0, 0, 0.7208], ["Sn", "3a", 0, 0, 0.5107], ["O", "9b", 0.0007, 0.7104, 0.6086], ["O", "9b", 0.0175, 0.3163, 0.1126]], "relaxed_in": "r²SCAN+U (U = 1.7 eV on Mn)", "starting_structure": "a calculated one from the Alexandria database", "slab": {"atoms": 100, "thickness_A": 22.4, "surface_cell": {"a": 5.76, "b": 9.62, "gamma": 86.4}}}, "values": {"mean_surface_energy_J_per_m2": null, "ionisation_energy_eV": null, "electron_affinity_eV": null}, "ground_state": {"method": "r²SCAN+U", "program": "dft", "energy_above_hull_meV_per_atom": 17, "magnetic_order": "antiferromagnetic"}, "notes_on_the_results": {"notes": ["As cut, the slab has an electric field inside, from a polar cut or from charge that passes between its sides, and it wasn't relaxed. Another termination of this face needn't have one. Such a field tilts a slab's levels, and makes its energy depend on its thickness. So its figures are unreliable, and none is given as a value."], "on_the_method": {"known_error": "None applies, since it gives no value."}}, "run_times": {"this_property": ["The learned potential PET-OMat, first guess at the structure, which DFT may not use (20 atoms): 6 s on 4 vCPUs (AMD EPYC).", "The learned potential PET-OMat, screening and relaxations of candidate slabs, 6 runs: from 52 s (at most 96 atoms, 1 face) to 9.5 min (at most 200 atoms, 6 faces) on 16 vCPUs, summing to 19 min.", "r²SCAN+U single point, 28 runs (spin-polarised): from 16 s (20 atoms, 126 k-points) to 21 min (100 atoms, 60 k-points, cell with vacuum) on 16 vCPUs, summing to 1.8 h.", "r²SCAN+U relaxation in a fixed cell, 5 runs (spin-polarised, cell with vacuum): from 53 s (40 atoms, 12 k-points, 5 steps) to 7.0 min (100 atoms, 28 k-points, 9 steps) on 16 vCPUs (AMD EPYC), summing to 15 min.", "HSE06 single point with band energies (20 atoms, 36 k-points, bands at 3 k-points, spin-polarised): 91 s on 16 vCPUs (AMD EPYC).", "r²SCAN+U single point with band energies, 3 runs (spin-polarised): from 9 s (20 atoms, 36 k-points, bands at 1 k-point) to 2.5 min (60 atoms, 20 k-points, bands at 29 k-points, cell with vacuum) on 16 vCPUs (AMD EPYC), summing to 3.0 min.", "HSE06 single point, 2 runs (spin-polarised, cell with vacuum): 2.5 min (40 atoms, 9 k-points) and 12 min (60 atoms, 12 k-points) on 16 vCPUs (AMD EPYC).", "Together these used 43 vCPU-hours.", "These runs were for 6 cuts of its faces together."]}}